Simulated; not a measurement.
{"material": "Al₃Sc(111) on MgF₂(110) (rutile structure)", "family": "metal films on oxides and halides", "design": {"metal": "Al3Sc(111)", "substrate": "MgF2(110)"}, "interface": "Al₃Sc(111) on MgF₂(110) (rutile structure)", "metal_structure": "L1₂", "model": "A clean film on a clean face, at 0 K. It is strained to a common cell with at least six of its atoms to a layer, and never to a smaller one or a multiple of that, even where the two lattices match, so it usually meets the face at many different sites. The work of adhesion is the work to part them, or twice the metal's surface energy if that is less. The contact angle follows from it by the Young–Dupré equation.", "method": "r²SCAN+rVV10 with PAW at 450 eV, in the DFT code. The learned potential PET-MAD searched for the face's reconstruction and the film's placing, and DFT relaxed the lowest that it found, with the ceramic's lower half held and the film's outer layers rigid. There is no dipole correction. Each material's crystal and surface energy, and an insulator's band edges, were calculated once beforehand, and aren't among this design's timed runs.", "check_against_measurements": {"summary": "The work of adhesion was compared with published wetting, mostly read at second hand (Harding 1970, Ogino 1973, Li 1992, Gladkikh 2015, and others). Nearly all is of liquid drops, whose works were divided by 0.78, the median ratio of the liquids' measured tensions to the calculated surface energies. On 46 pairs, changes were 0.73 J/m² off, against 0.84 for predicting none, but changes of substrate alone were no better than predicting none, and Fe, Co and Ni on silica came out about 1 J/m² too low. So the least change is supported only for a change of metal. A single contact angle, fitted to all pairs, does better, at 0.60. Pairs that reacted in the laboratory were left out, though some are allowed here, such as Ti on MgO. The angle was not scored, and the height and the barrier are unchecked. Three pairs that were found later, on Y₂O₃ and BaTiO₃, were missed by 0.4 to 0.6 J/m², and leave those figures nearly as they are. Only 16 of the listed crystals were compared, so the rest are unchecked, as are films of Sb, Bi and compounds.", "properties": {"work of adhesion": {"bar": "missed, with an error in a change of 0.73 J/m² where at most 0.45 was allowed, and 73% of signs right where 80% were needed", "least_change_taken_as_resolved": "0.8 J/m²"}}, "failed": {"a work of adhesion's change between two substrates": "an error in a change of 0.68 J/m², against a bar of 0.45 and 0.60 for predicting no change"}}, "warnings": ["The film is perfectly ordered, and none of its elements is let gather at a face. Its contact angle is only formal."], "work_of_adhesion_J_per_m2": 0.52, "work_to_part_J_per_m2": 0.52, "work_to_part_before_sides_relax_J_per_m2": 0.81, "work_to_part_by_PET_MAD_J_per_m2": 0.37, "given_back_as_sides_relax_J_per_m2": {"film": 0.06, "ceramic": 0.23}, "contact_angle_degrees": 131, "metal_surface_energy_J_per_m2": 1.5, "ceramic_surface_energy_mean_of_both_faces_J_per_m2": 0.91, "first_layer_above_highest_ceramic_atom_angstrom": 2.1, "first_layer_to_nearest_ceramic_atom": {"Al–F": {"least_angstrom": 2.06, "mean_angstrom": 2.91, "film_atoms": 12, "film_atoms_near_the_least": 4, "near_means_within_angstrom": 0.35}, "Al–Mg": {"least_angstrom": 3.42, "mean_angstrom": 3.58, "film_atoms": 12, "film_atoms_near_the_least": 8, "near_means_within_angstrom": 0.35}, "Sc–F": {"least_angstrom": 2.17, "mean_angstrom": 2.81, "film_atoms": 4, "film_atoms_near_the_least": 2, "near_means_within_angstrom": 0.35}, "Sc–Mg": {"least_angstrom": 3.59, "mean_angstrom": 3.66, "film_atoms": 4, "film_atoms_near_the_least": 4, "near_means_within_angstrom": 0.35}}, "in_the_top_angstrom_of_a_cell_of_the_bare_face": "1 F", "area_angstrom2": 118.7, "film_principal_strains": [0.0533, -0.0226], "angle_as_laid_between_film_shortest_in_plane_bond_and_face_shortest_repeat_degrees": 0.0, "k_mesh": [4, 2, 1], "electron_barrier_with_HSE06_edges_eV": 2.26, "ceramic_HSE06_gap_on_its_mesh_eV": 9.54, "barrier_range_over_the_middle_atoms_eV": 1.21, "barrier_definition": "The bulk's HSE06 conduction edge, lined up on the electrostatic potential at the slab's middle atoms, less the slab's r²SCAN+rVV10 Fermi level. The range is the span of those atoms' line-ups. That span is between single sites of a thin, relaxed slab, and isn't the mean's error. In 173 test designs the innermost atoms alone moved the mean by at most about 0.25 eV.", "bulk_HSE06_and_r2SCAN_edges_seconds_on_16_CPUs": 7, "crystals": ["Al₃Sc is indexed in Pm-3m, with a = 4.079 Å, as DFT relaxed it. It started from the Materials Project's entry mp-2121, which PET-MAD relaxed first."], "structure_relaxed_by_PET_MAD": {"cell_angstrom": [[0.0, 6.076, 0.0], [-19.534, 0.0, 0.0], [0.0, 0.0, 29.259]], "elements": ["F", "F", "F", "F", "F", "F", "Mg", "Mg", "Mg", "Mg", "Mg", "Mg", "Mg", "Mg", "Mg", "Mg", "Mg", "Mg", "F", "F", "F", "F", "F", "F", "F", "F", "F", "F", "F", "F", "F", "F", "F", "F", "F", "F", "F", "F", "F", "F", "F", "F", "Mg", "Mg", "Mg", "Mg", "Mg", "Mg", "Mg", "Mg", "Mg", "Mg", "Mg", "Mg", "F", "F", "F", "F", "F", "F", "F", "F", "F", "F", "F", "F", "F", "F", "F", "F", "F", "F", "F", "F", "F", "F", "F", "F", "Mg", "Mg", "Mg", "Mg", "Mg", "Mg", "Mg", "Mg", "Mg", "Mg", "Mg", "Mg", "F", "F", "F", "F", "F", "F", "F", "F", "F", "F", "F", "F", "F", "F", "F", "F", "F", "F", "Al", "Al", "Al", "Al", "Al", "Al", "Al", "Al", "Al", "Al", "Al", "Al", "Sc", "Sc", "Sc", "Sc", "Al", "Al", "Al", "Al", "Al", "Al", "Al", "Al", "Al", "Al", "Al", "Al", "Sc", "Sc", "Sc", "Sc", "Al", "Al", "Al", "Al", "Al", "Al", "Al", "Al", "Al", "Al", "Al", "Al", "Sc", "Sc", "Sc", "Sc", "Al", "Al", "Al", "Al", "Al", "Al", "Al", "Al", "Al", "Al", "Al", "Al", "Sc", "Sc", "Sc", "Sc"], "positions_angstrom": [[-3.255, 6.072, 5.5], [-9.766, 6.072, 5.5], [-16.277, 6.072, 5.5], [-3.255, 3.034, 5.5], [-9.766, 3.034, 5.5], [-16.277, 3.034, 5.5], [-3.253, 1.515, 6.635], [-9.764, 1.515, 6.635], [-16.276, 1.515, 6.635], [-3.253, 4.553, 6.635], [-9.764, 4.553, 6.635], [-16.276, 4.553, 6.635], [-19.531, 6.073, 6.85], [-6.509, 6.073, 6.85], [-13.02, 6.073, 6.85], [-19.531, 3.035, 6.85], [-6.509, 3.035, 6.85], [-13.02, 3.035, 6.85], [-5.281, 1.516, 6.673], [-11.793, 1.516, 6.673], [-18.304, 1.516, 6.673], [-5.281, 4.554, 6.673], [-11.793, 4.554, 6.673], [-18.304, 4.554, 6.673], [-1.224, 1.516, 6.669], [-7.736, 1.516, 6.669], [-14.247, 1.516, 6.669], [-1.224, 4.554, 6.669], [-7.736, 4.554, 6.669], [-14.247, 4.554, 6.669], [-3.253, 6.074, 8.052], [-9.764, 6.074, 8.052], [-16.276, 6.074, 8.052], [-3.253, 3.036, 8.052], [-9.764, 3.036, 8.052], [-16.276, 3.036, 8.052], [-19.533, 6.076, 8.766], [-6.511, 6.076, 8.766], [-13.022, 6.076, 8.766], [-19.533, 3.038, 8.766], [-6.511, 3.038, 8.766], [-13.022, 3.038, 8.766], [0.0, 1.519, 10.04], [-6.511, 1.519, 10.04], [-13.023, 1.519, 10.04], [0.0, 4.557, 10.04], [-6.511, 4.557, 10.04], [-13.023, 4.557, 10.04], [-3.256, 0.0, 10.04], [-9.767, 0.0, 10.04], [-16.279, 0.0, 10.04], [-3.256, 3.038, 10.04], [-9.767, 3.038, 10.04], [-16.279, 3.038, 10.04], [-1.971, 1.519, 10.04], [-8.483, 1.519, 10.04], [-14.994, 1.519, 10.04], [-1.971, 4.557, 10.04], [-8.483, 4.557, 10.04], [-14.994, 4.557, 10.04], [-4.54, 1.519, 10.04], [-11.052, 1.519, 10.04], [-17.563, 1.519, 10.04], [-4.54, 4.557, 10.04], [-11.052, 4.557, 10.04], [-17.563, 4.557, 10.04], [-19.536, 6.055, 11.386], [-6.513, 6.09, 11.328], [-13.021, 6.069, 11.38], [-19.54, 3.033, 11.373], [-6.513, 3.057, 11.339], [-13.02, 3.012, 11.381], [-3.244, 6.153, 12.024], [-9.782, 6.141, 12.047], [-16.277, 5.974, 12.046], [-3.231, 3.121, 12.037], [-9.778, 3.104, 12.026], [-16.259, 2.921, 12.05], [-3.297, 1.627, 13.278], [-9.719, 1.619, 13.296], [-16.28, 1.38, 13.331], [-3.298, 4.675, 13.297], [-9.72, 4.646, 13.292], [-16.264, 4.409, 13.297], [-19.558, 6.028, 13.372], [-6.505, 6.16, 13.27], [-12.968, 6.001, 13.35], [-19.58, 2.981, 13.338], [-6.515, 3.118, 13.294], [-12.985, 2.974, 13.354], [-5.258, 1.6, 13.28], [-11.696, 1.488, 13.398], [-18.273, 1.452, 13.342], [-5.263, 4.643, 13.291], [-11.691, 4.515, 13.398], [-18.28, 4.467, 13.482], [-1.318, 1.497, 13.411], [-7.761, 1.589, 13.278], [-14.26, 1.425, 13.505], [-1.319, 4.54, 13.396], [-7.762, 4.643, 13.31], [-14.266, 4.468, 13.352], [-3.44, 6.249, 14.559], [-9.531, 6.237, 14.623], [-16.206, 5.86, 14.575], [-3.557, 3.2, 14.582], [-9.529, 3.169, 14.558], [-16.34, 2.873, 14.621], [-8.922, 6.632, 16.539], [-23.439, 3.602, 16.55], [-18.733, 6.842, 16.626], [-13.772, 3.814, 16.63], [-6.464, 8.132, 16.621], [-21.034, 5.124, 16.78], [-16.199, 8.366, 16.629], [-11.438, 5.2, 16.732], [-6.46, 5.242, 16.63], [-20.984, 8.38, 16.761], [-16.284, 5.598, 16.594], [-11.457, 8.422, 16.762], [-8.889, 3.606, 16.647], [-23.46, 6.657, 16.664], [-18.59, 3.837, 16.787], [-13.753, 6.857, 16.809], [-10.53, 3.736, 19.039], [-5.67, 6.733, 18.984], [-20.298, 3.741, 19.07], [-15.423, 6.844, 19.073], [-8.084, 5.233, 18.989], [-22.738, 8.276, 19.016], [-17.875, 5.359, 19.044], [-12.995, 8.369, 19.061], [-8.069, 8.252, 19.011], [-22.741, 5.239, 19.05], [-17.86, 8.306, 19.028], [-12.98, 5.251, 19.047], [-10.538, 6.786, 19.013], [-5.637, 3.702, 19.018], [-20.315, 6.776, 19.11], [-15.473, 3.823, 18.983], [-7.316, 3.746, 21.404], [-21.967, 6.784, 21.404], [-17.083, 3.746, 21.404], [-12.2, 6.784, 21.404], [-9.758, 8.303, 21.404], [-24.408, 5.265, 21.404], [-19.525, 8.303, 21.404], [-14.641, 5.265, 21.404], [-9.758, 5.265, 21.404], [-24.408, 8.303, 21.404], [-19.525, 5.265, 21.404], [-14.641, 8.303, 21.404], [-7.316, 6.784, 21.404], [-21.967, 3.746, 21.404], [-17.083, 6.784, 21.404], [-12.2, 3.746, 21.404], [-8.944, 6.784, 23.759], [-23.595, 3.746, 23.759], [-18.711, 6.784, 23.759], [-13.827, 3.746, 23.759], [-6.502, 8.303, 23.759], [-21.153, 5.265, 23.759], [-16.269, 8.303, 23.759], [-11.386, 5.265, 23.759], [-6.502, 5.265, 23.759], [-21.153, 8.303, 23.759], [-16.269, 5.265, 23.759], [-11.386, 8.303, 23.759], [-8.944, 3.746, 23.759], [-23.595, 6.784, 23.759], [-18.711, 3.746, 23.759], [-13.827, 6.784, 23.759]]}, "structure_relaxed_by_DFT": {"cell_angstrom": [[0.0, 6.076, 0.0], [-19.534, 0.0, 0.0], [0.0, 0.0, 29.259]], "elements": ["F", "F", "F", "F", "F", "F", "Mg", "Mg", "Mg", "Mg", "Mg", "Mg", "Mg", "Mg", "Mg", "Mg", "Mg", "Mg", "F", "F", "F", "F", "F", "F", "F", "F", "F", "F", "F", "F", "F", "F", "F", "F", "F", "F", "F", "F", "F", "F", "F", "F", "Mg", "Mg", "Mg", "Mg", "Mg", "Mg", "Mg", "Mg", "Mg", "Mg", "Mg", "Mg", "F", "F", "F", "F", "F", "F", "F", "F", "F", "F", "F", "F", "F", "F", "F", "F", "F", "F", "F", "F", "F", "F", "F", "F", "Mg", "Mg", "Mg", "Mg", "Mg", "Mg", "Mg", "Mg", "Mg", "Mg", "Mg", "Mg", "F", "F", "F", "F", "F", "F", "F", "F", "F", "F", "F", "F", "F", "F", "F", "F", "F", "F", "Al", "Al", "Al", "Al", "Al", "Al", "Al", "Al", "Al", "Al", "Al", "Al", "Sc", "Sc", "Sc", "Sc", "Al", "Al", "Al", "Al", "Al", "Al", "Al", "Al", "Al", "Al", "Al", "Al", "Sc", "Sc", "Sc", "Sc", "Al", "Al", "Al", "Al", "Al", "Al", "Al", "Al", "Al", "Al", "Al", "Al", "Sc", "Sc", "Sc", "Sc", "Al", "Al", "Al", "Al", "Al", "Al", "Al", "Al", "Al", "Al", "Al", "Al", "Sc", "Sc", "Sc", "Sc"], "positions_angstrom": [[-3.255, 6.072, 5.5], [-9.766, 6.072, 5.5], [-16.277, 6.072, 5.5], [-3.255, 3.034, 5.5], [-9.766, 3.034, 5.5], [-16.277, 3.034, 5.5], [-3.253, 1.515, 6.635], [-9.764, 1.515, 6.635], [-16.276, 1.515, 6.635], [-3.253, 4.553, 6.635], [-9.764, 4.553, 6.635], [-16.276, 4.553, 6.635], [-19.531, 6.073, 6.85], [-6.509, 6.073, 6.85], [-13.02, 6.073, 6.85], [-19.531, 3.035, 6.85], [-6.509, 3.035, 6.85], [-13.02, 3.035, 6.85], [-5.281, 1.516, 6.673], [-11.793, 1.516, 6.673], [-18.304, 1.516, 6.673], [-5.281, 4.554, 6.673], [-11.793, 4.554, 6.673], [-18.304, 4.554, 6.673], [-1.224, 1.516, 6.669], [-7.736, 1.516, 6.669], [-14.247, 1.516, 6.669], [-1.224, 4.554, 6.669], [-7.736, 4.554, 6.669], [-14.247, 4.554, 6.669], [-3.253, 6.074, 8.052], [-9.764, 6.074, 8.052], [-16.276, 6.074, 8.052], [-3.253, 3.036, 8.052], [-9.764, 3.036, 8.052], [-16.276, 3.036, 8.052], [-19.533, 6.076, 8.766], [-6.511, 6.076, 8.766], [-13.022, 6.076, 8.766], [-19.533, 3.038, 8.766], [-6.511, 3.038, 8.766], [-13.022, 3.038, 8.766], [0.0, 1.519, 10.04], [-6.511, 1.519, 10.04], [-13.023, 1.519, 10.04], [0.0, 4.557, 10.04], [-6.511, 4.557, 10.04], [-13.023, 4.557, 10.04], [-3.256, 0.0, 10.04], [-9.767, 0.0, 10.04], [-16.279, 0.0, 10.04], [-3.256, 3.038, 10.04], [-9.767, 3.038, 10.04], [-16.279, 3.038, 10.04], [-1.971, 1.519, 10.04], [-8.483, 1.519, 10.04], [-14.994, 1.519, 10.04], [-1.971, 4.557, 10.04], [-8.483, 4.557, 10.04], [-14.994, 4.557, 10.04], [-4.54, 1.519, 10.04], [-11.052, 1.519, 10.04], [-17.563, 1.519, 10.04], [-4.54, 4.557, 10.04], [-11.052, 4.557, 10.04], [-17.563, 4.557, 10.04], [-19.545, 6.061, 11.351], [-6.51, 6.092, 11.303], [-13.01, 6.071, 11.338], [-19.554, 3.033, 11.335], [-6.508, 3.056, 11.306], [-13.015, 3.022, 11.352], [-3.244, 6.158, 12.006], [-9.799, 6.154, 12.012], [-16.291, 5.982, 12.007], [-3.228, 3.126, 12.01], [-9.791, 3.121, 12.003], [-16.265, 2.924, 12.004], [-3.307, 1.639, 13.274], [-9.728, 1.641, 13.281], [-16.29, 1.382, 13.316], [-3.302, 4.685, 13.296], [-9.726, 4.67, 13.288], [-16.274, 4.408, 13.27], [-19.55, 6.032, 13.361], [-6.52, 6.158, 13.281], [-12.978, 6.019, 13.313], [-19.589, 2.985, 13.308], [-6.52, 3.118, 13.286], [-13.005, 2.99, 13.363], [-5.264, 1.596, 13.21], [-11.708, 1.506, 13.331], [-18.286, 1.464, 13.263], [-5.266, 4.648, 13.224], [-11.702, 4.529, 13.345], [-18.292, 4.466, 13.365], [-1.325, 1.496, 13.35], [-7.77, 1.598, 13.197], [-14.274, 1.431, 13.385], [-1.321, 4.549, 13.338], [-7.772, 4.642, 13.202], [-14.275, 4.491, 13.265], [-3.454, 6.256, 14.552], [-9.521, 6.256, 14.559], [-16.242, 5.863, 14.528], [-3.56, 3.202, 14.541], [-9.514, 3.191, 14.54], [-16.348, 2.887, 14.555], [-8.935, 6.583, 16.508], [-23.468, 3.567, 16.539], [-18.726, 6.82, 16.602], [-13.803, 3.805, 16.586], [-6.486, 8.09, 16.581], [-21.054, 5.095, 16.792], [-16.2, 8.316, 16.645], [-11.441, 5.154, 16.729], [-6.488, 5.194, 16.586], [-21.014, 8.373, 16.757], [-16.268, 5.562, 16.577], [-11.475, 8.395, 16.763], [-8.929, 3.575, 16.625], [-23.484, 6.62, 16.635], [-18.609, 3.803, 16.81], [-13.763, 6.838, 16.851], [-10.518, 3.716, 19.07], [-5.682, 6.712, 18.979], [-20.311, 3.72, 19.083], [-15.418, 6.819, 19.1], [-8.084, 5.225, 18.999], [-22.746, 8.26, 19.034], [-17.866, 5.34, 19.058], [-12.98, 8.38, 19.078], [-8.07, 8.213, 19.01], [-22.747, 5.211, 19.056], [-17.856, 8.277, 19.048], [-12.965, 5.201, 19.057], [-10.548, 6.768, 19.001], [-5.648, 3.68, 19.006], [-20.316, 6.76, 19.09], [-15.468, 3.798, 18.99], [-7.302, 3.73, 21.41], [-21.953, 6.768, 21.41], [-17.07, 3.73, 21.41], [-12.186, 6.768, 21.41], [-9.744, 8.287, 21.41], [-24.395, 5.249, 21.41], [-19.511, 8.287, 21.41], [-14.628, 5.249, 21.41], [-9.744, 5.249, 21.41], [-24.395, 8.287, 21.41], [-19.511, 5.249, 21.41], [-14.628, 8.287, 21.41], [-7.302, 6.768, 21.41], [-21.953, 3.73, 21.41], [-17.07, 6.768, 21.41], [-12.186, 3.73, 21.41], [-8.93, 6.768, 23.766], [-23.581, 3.73, 23.766], [-18.697, 6.768, 23.766], [-13.814, 3.73, 23.766], [-6.488, 8.287, 23.766], [-21.139, 5.249, 23.766], [-16.256, 8.287, 23.766], [-11.372, 5.249, 23.766], [-6.488, 5.249, 23.766], [-21.139, 8.287, 23.766], [-16.256, 5.249, 23.766], [-11.372, 8.287, 23.766], [-8.93, 3.73, 23.766], [-23.581, 6.768, 23.766], [-18.697, 3.73, 23.766], [-13.814, 6.768, 23.766]]}, "run_times": ["search of a film's placings with PET-MAD (172 atoms): 139 s on 16 vCPUs (AMD EPYC).", "r²SCAN+rVV10 relaxation of a slab, 5 runs (64 to 172 atoms): 67 to 620 s each on 16 vCPUs (AMD EPYC, Intel Xeon).", "r²SCAN+rVV10 levels of a slab (172 atoms): 106 s on 16 vCPUs (AMD EPYC)."]}